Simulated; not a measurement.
{"formula": "Co2Pt2O7", "space_group": "Fd-3m", "property": "phonon spectrum", "method": {"name": "harmonic phonons by finite displacements in r²SCAN+U", "program": "The DFT code for the forces and phonopy 4.13 for the interpolation, with our own scripts for the force constants and sums", "known_error": "In our tests on crystals that r²SCAN makes magnetic metals, the highest optical frequency at Γ, without any longitudinal shift, was typically 4% from the measured one and at worst 19% (12 crystals), but it gave a stable ferromagnet (hcp Co) a large imaginary mode in two programs."}, "notes": ["The force constants are from frozen waves at 3 distinct wavevectors, on a superlattice that is at least 13 Å across.", "The electrons are smeared by 0.15 eV, which weakens any anomaly that comes from the Fermi surface.", "The sums over the modes are given whether or not the crystal survives to each temperature, and leave out anharmonicity, thermal expansion, the electrons' part and the spins' part.", "The k-points can move a metal's low modes far: in our tests a denser mesh raised one by half in one metal, and made a large imaginary one real in another.", "An instability that the Fermi surface causes between the calculated wavevectors could be missed, as could a weak one to a uniform strain.", "The Debye temperature is that of a Debye spectrum with the same mean frequency, and can lie far from the usual one, which rests on the sound waves.", "The dispersion's lines are in the reciprocal axes of the conventional cell, and run from Γ up to the wave that doubles the primitive cell. A point with * is interpolated, which is least sure for the lowest branches, and can make a real mode imaginary.", "The values leave out spin–orbit coupling.", "The remaining notes are on the crystal's structure and ground state.", "r²SCAN+U can choose the wrong magnetic order, or give one to a crystal that really has none."], "caution": "Some of these results are doubtful; see the notes after them.", "values": {"has_imaginary_modes": false, "highest_frequency_cm-1": 805, "optical_frequencies_at_gamma_cm-1": [142, 142, 144, 144, 144, 149, 149, 149, 178, 178, 178, 186, 186, 186, 189, 189, 189, 209, 209, 221, 221, 221, 238, 249, 249, 249, 264, 313, 313, 313, 338, 338, 338, 360, 360, 394, 394, 394, 422, 432, 432, 432, 437, 437, 437, 507, 571, 571, 571, 574, 574, 707, 707, 707, 718, 718, 718, 770, 770, 770, 786, 786, 786], "frequencies_at_zone_boundary_cm-1": {"X": [56, 56, 87, 87, 138, 138, 144, 144, 144, 144, 159, 159, 165, 165, 167, 167, 173, 173, 175, 175, 214, 214, 223, 223, 233, 233, 273, 273, 326, 326, 336, 336, 346, 346, 349, 349, 353, 353, 361, 361, 425, 425, 435, 435, 460, 460, 476, 476, 495, 495, 519, 519, 564, 564, 686, 686, 730, 730, 731, 731, 749, 749, 757, 757, 805, 805], "L": [91, 91, 103, 103, 119, 119, 129, 141, 142, 150, 152, 152, 160, 160, 164, 164, 176, 176, 192, 193, 209, 209, 220, 220, 230, 250, 288, 288, 293, 303, 309, 309, 322, 344, 344, 345, 359, 376, 376, 393, 414, 414, 425, 425, 428, 471, 484, 484, 486, 511, 511, 549, 571, 571, 690, 690, 718, 720, 731, 731, 749, 749, 768, 784, 795, 795]}, "dispersion_cm-1": {"(ζ, 0, 0)": {"ζ = 0": [0, 0, 0, 142, 142, 144, 144, 144, 149, 149, 149, 178, 178, 178, 186, 186, 186, 189, 189, 189, 209, 209, 221, 221, 221, 238, 249, 249, 249, 264, 313, 313, 313, 338, 338, 338, 360, 360, 394, 394, 394, 422, 432, 432, 432, 437, 437, 437, 507, 571, 571, 571, 574, 574, 707, 707, 707, 718, 718, 718, 770, 770, 770, 786, 786, 786], "ζ = 1/2*": [49, 49, 97, 109, 109, 137, 137, 144, 144, 148, 148, 148, 150, 164, 178, 178, 193, 196, 197, 202, 202, 217, 217, 221, 230, 247, 255, 285, 290, 290, 291, 309, 333, 333, 338, 338, 375, 375, 384, 384, 408, 426, 426, 427, 442, 446, 453, 453, 494, 551, 551, 552, 562, 573, 694, 694, 718, 720, 726, 726, 755, 762, 762, 776, 797, 797], "ζ = 1": [56, 56, 87, 87, 138, 138, 144, 144, 144, 144, 159, 159, 165, 165, 167, 167, 173, 173, 175, 175, 214, 214, 223, 223, 233, 233, 273, 273, 326, 326, 336, 336, 346, 346, 349, 349, 353, 353, 361, 361, 425, 425, 435, 435, 460, 460, 476, 476, 495, 495, 519, 519, 564, 564, 686, 686, 730, 730, 731, 731, 749, 749, 757, 757, 805, 805]}, "(ζ, ζ, 0)": {"ζ = 0": [0, 0, 0, 142, 142, 144, 144, 144, 149, 149, 149, 178, 178, 178, 186, 186, 186, 189, 189, 189, 209, 209, 221, 221, 221, 238, 249, 249, 249, 264, 313, 313, 313, 338, 338, 338, 360, 360, 394, 394, 394, 422, 432, 432, 432, 437, 437, 437, 507, 571, 571, 571, 574, 574, 707, 707, 707, 718, 718, 718, 770, 770, 770, 786, 786, 786], "ζ = 1/2*": [68, 84, 102, 112, 116, 121, 126, 128, 145, 150, 151, 153, 157, 159, 160, 177, 180, 189, 196, 201, 202, 211, 219, 223, 227, 248, 278, 278, 288, 309, 318, 322, 322, 339, 341, 342, 366, 372, 377, 391, 409, 420, 430, 432, 437, 453, 461, 484, 485, 520, 539, 548, 560, 568, 688, 691, 720, 722, 730, 731, 750, 752, 762, 779, 798, 799], "ζ = 1": [56, 56, 87, 87, 138, 138, 144, 144, 144, 144, 159, 159, 165, 165, 167, 167, 173, 173, 175, 175, 214, 214, 223, 223, 233, 233, 273, 273, 326, 326, 336, 336, 346, 346, 349, 349, 353, 353, 361, 361, 425, 425, 435, 435, 460, 460, 476, 476, 495, 495, 519, 519, 564, 564, 686, 686, 730, 730, 731, 731, 749, 749, 757, 757, 805, 805]}, "(ζ, ζ, ζ)": {"ζ = 0": [0, 0, 0, 142, 142, 144, 144, 144, 149, 149, 149, 178, 178, 178, 186, 186, 186, 189, 189, 189, 209, 209, 221, 221, 221, 238, 249, 249, 249, 264, 313, 313, 313, 338, 338, 338, 360, 360, 394, 394, 394, 422, 432, 432, 432, 437, 437, 437, 507, 571, 571, 571, 574, 574, 707, 707, 707, 718, 718, 718, 770, 770, 770, 786, 786, 786], "ζ = 1/4*": [51, 51, 78, 129, 129, 135, 135, 145, 147, 149, 149, 153, 155, 155, 170, 170, 187, 198, 198, 211, 213, 213, 214, 214, 232, 252, 258, 274, 277, 277, 312, 312, 316, 330, 330, 338, 378, 383, 383, 396, 396, 420, 426, 426, 430, 447, 454, 454, 499, 551, 551, 561, 572, 572, 697, 697, 712, 719, 725, 725, 759, 759, 769, 785, 792, 792], "ζ = 1/2": [91, 91, 103, 103, 119, 119, 129, 141, 142, 150, 152, 152, 160, 160, 164, 164, 176, 176, 192, 193, 209, 209, 220, 220, 230, 250, 288, 288, 293, 303, 309, 309, 322, 344, 344, 345, 359, 376, 376, 393, 414, 414, 425, 425, 428, 471, 484, 484, 486, 511, 511, 549, 571, 571, 690, 690, 718, 720, 731, 731, 749, 749, 768, 784, 795, 795]}}, "density_of_states": {"bin_width_cm-1": 50, "percent_of_modes": [0, 4, 11, 15, 9, 5, 11, 6, 8, 6, 4, 4, 0, 3, 8, 6, 1]}, "mean_frequency_cm-1": 371, "mean_frequency_by_element_cm-1": {"Co": 176, "Pt": 208, "O": 474}, "debye_temperature_of_the_mean_frequency_K": 712, "widest_gap_cm-1": 111, "branch_groups": [{"branches": 54, "range_cm-1": [0, 574], "kinetic_energy_percent": {"O": 56, "Co": 22, "Pt": 22}}, {"branches": 12, "range_cm-1": [685, 805], "kinetic_energy_percent": {"O": 97}}], "zero_point_energy_meV_per_atom": 69.1, "vibrational_free_energy_meV_per_atom": {"50 K": 69, "100 K": 68, "200 K": 59, "298 K": 43, "600 K": -41, "1000 K": -208}, "vibrational_entropy_J_per_K_mol_atoms": {"50 K": 1.0, "100 K": 4.4, "200 K": 12.2, "298 K": 18.9, "600 K": 33.7, "1000 K": 45.8}, "isochoric_heat_capacity_J_per_K_mol_atoms": {"50 K": 2.6, "100 K": 7.7, "200 K": 14.9, "298 K": 18.7, "600 K": 22.9, "1000 K": 24.2}, "isochoric_specific_heat_at_298_K_J_per_g_K": 0.333, "mean_on_site_force_constant_N_per_m": {"Co": 118, "Pt": 729, "O": 248}, "rms_displacement_along_one_axis_at_298_K_Å": {"Co": 0.075, "Pt": 0.049, "O": 0.078}, "rms_displacement_along_one_axis_at_0_K_Å": {"Co": 0.042, "Pt": 0.024, "O": 0.054}}, "structure": {"origin_choice": 2, "cell": {"a": 9.71}, "sites": [["Co", "16c", 0, 0, 0], ["Pt", "16d", 0.5, 0.5, 0.5], ["O", "8a", 0.125, 0.125, 0.125], ["O", "48f", 0.4022, 0.125, 0.125]], "relaxed_in": "r²SCAN+U (U = 2.3 eV on Co)", "starting_structure": "a calculated one from the Alexandria database"}, "ground_state": {"method": "r²SCAN+U", "program": "dft", "energy_above_hull_meV_per_atom": 97, "magnetic_order": "ferromagnetic"}, "notes_on_the_results": {"notes": ["The zone's boundary is listed only where a wave doubles the cell. The softest mode there has 54% of its kinetic energy on Pt, 35% on O and 11% on Co. O moves furthest.", "It's calculated as a metal, without LO–TO splitting, so if the real crystal has a gap, the top of each band of modes may be too low.", "The forces are those of its calculated ferromagnetic order at 0 K.", "The remaining notes are on the crystal's structure and ground state.", "The Co ions lie on a symmetry axis and, by a rough count from the net moment, may have their d level partly filled, and no run started from a Jahn–Teller distortion that alternates from ion to ion. So r²SCAN+U could have missed a gap that needs such a distortion, or an order of the orbitals or charges.", "The crystal comes out as a metal with its U, which suits insulators: a U favours moments, and an order of charges or orbitals that would open a gap can be missed."]}, "run_times": {"this_property": ["r²SCAN+U single point (22 atoms, 6×6×6 k-mesh, spin-polarised): 27 s on 4 vCPUs (AMD EPYC).", "r²SCAN+U single point, 19 runs (spin-polarised): from 58 s (22 atoms, 6×6×6 k-mesh) to 3.0 min (44 atoms, 108 k-points) on 16 vCPUs (AMD EPYC), summing to 39 min.", "phonopy, phonon spectrum and thermal properties from given force constants (22 atoms): 3 s on 4 vCPUs (Intel Xeon).", "phonopy, phonon density of states from given force constants (22 atoms): 2 s on 4 vCPUs (Intel Xeon).", "phonopy, phonon dispersion from given force constants (22 atoms): 2 s on 4 vCPUs (Intel Xeon).", "Together these used 10 vCPU-hours."]}}